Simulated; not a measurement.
{"formula": "ZnSc2Te4", "space_group": "Fd-3m", "property": "electric field gradients and quadrupole couplings", "method": {"name": "r²SCAN+rVV10", "program": "dft", "known_error": "In our tests on 74 crystals, 83 quadrupole couplings of various elements lay typically 10% from the measured ones, and within 25% four times in five, though small ones can be far off."}, "notes": ["The gradients are for atoms at rest. Vzz is the tensor's principal value of largest size. A coupling is the size of eQVzz/h, for the isotope's tabulated quadrupole moment Q (Stone, IAEA, INDC(NDS)-0833, 2021).", "Spin–orbit coupling is left out, which can move the gradients at and beside Te. In our tests it moved some heavy elements' by next to nothing, and Bi's in Bi₂Se₃ by over half."], "caution": "Some of these results are doubtful; see the notes after them.", "structure": {"origin_choice": 2, "cell": {"a": 11.831}, "sites": [["Zn", "8a", 0.125, 0.125, 0.125], ["Sc", "16d", 0.5, 0.5, 0.5], ["Te", "32e", 0.2537, 0.2537, 0.2537]], "relaxed_in": "r²SCAN+rVV10", "starting_structure": "a calculated one from the Alexandria database"}, "values": {"sites": {"Zn": {"Vzz_1e21_V_per_m2": 0.0}, "Sc": {"Vzz_1e21_V_per_m2": 0.98, "asymmetry": 0.0, "Vzz_axis": "along ⟨111⟩", "isotope": "45Sc", "quadrupole_coupling_size_MHz": 5.21, "highest_NQR_line_MHz": 1.12}, "Te": {"Vzz_1e21_V_per_m2": 17.4, "asymmetry": 0.0}}}, "ground_state": {"method": "r²SCAN+rVV10", "program": "dft", "energy_above_hull_meV_per_atom": 17, "magnetic_order": "none"}, "notes_on_the_results": {"notes": ["Among the atoms of Sc, Vzz lies along 4 different directions.", "At Te, a coarser mesh of k-points may change the gradient by up to a quarter, or by 0.04 × 10²¹ V/m² where it is small.", "The remaining notes are on the crystal's structure and ground state.", "The ground state's bands, in r²SCAN+rVV10, touch or overlap only slightly, and that functional can close a real gap."]}, "run_times": {"this_property": ["r²SCAN+rVV10 single point with electric field gradients (14 atoms, 8×8×8 k-mesh): 12 s on 16 vCPUs (AMD EPYC).", "r²SCAN+rVV10 single point with electric field gradients (14 atoms, 6×6×6 k-mesh): 15 s on 4 vCPUs (AMD EPYC).", "Together these used 4.2 vCPU-minutes."]}}